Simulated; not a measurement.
{"reaction": "[In(H₂O)₆]³⁺ + C₂H₆O₇P₂²⁻ ⇌ [In(C₂H₆O₇P₂)(H₂O)₄]⁺ + 2 H₂O", "what": "Binding of C₂H₆O₇P₂²⁻, to give In(III) with 1 × 1-hydroxyethane-1,1-diphosphonate, at a net charge of +1", "ligand": {"name": "1-hydroxyethane-1,1-diphosphonate", "as_a_neutral_molecule": "C₂H₈O₇P₂", "SMILES_without_its_movable_protons,_and_with_its_donors_numbered": "[O-:1]P([O-:2])(=[O:3])C(C)([O-:7])P([O-:4])([O-:5])=[O:6]"}, "about": "An equilibrium in water at 25 °C and infinite dilution, of the sort that decides what wet etches, cleans and polishes dissolve and keep in solution. A complex here has one central atom, and is given in its lowest form found, with whatever number of bound waters that has. Ions and ligands are crossed to fill series, so many of these species would really precipitate, polymerise or react further, or form too slowly to be seen, and none of that is considered.", "series": ["Binding of C₂H₆O₇P₂²⁻, to give M(III) with 1 × 1-hydroxyethane-1,1-diphosphonate, at a net charge of +1", "Binding of L, with a charge of −2, to give In(III) with 1 × L, at a net charge of +1", "Binding of C₂H₆O₇P₂²⁻, to give In(III) with n × 1-hydroxyethane-1,1-diphosphonate, at a net charge of +3 − 2n"], "method": {"solvent": "There are two models of the water, both inside a continuum. The fuller one gives each solute 12 explicit outer waters, beyond any that are bound to its centre. The other has no outer waters. The continuum has no hydrogen bonds, and hydrates small or highly charged ions too weakly, so without outer waters a reaction that neutralises charge is often too favourable by many powers of ten.", "structures": "The learned potential OrbMol-v2, with a cheap continuum and corrections from DFT, searched the number of bound waters, the donors, the protons' places, the shape and the conformation. The lowest forms were then relaxed in B3LYP-D4 by PySCF, in C-PCM water with SMD's radii, with def2-SVP on H to F, def2-TZVP on heavier atoms (less the main groups' f functions), and diffuse functions on N, chalcogens and halogens. They were ranked by their free energy in ωB97M-V, the main method, less 8 kJ/mol for each bound water, which is our estimate of its gain from outer waters. The lowest was given outer waters, as were any close second and any likely form with one or two more bound waters, which may last only among outer ones. The lowest of those was then taken, by that method and the potential's vibrations, or by DFT's own where those were in doubt. It's used in every method. The model with no outer waters uses the form from which that cluster was begun, which needn't be its own lowest. Except under its clusters, a species is described below as it is with no outer waters.", "outer_waters": "The learned potential searched about 250 arrangements of the outer waters on that form, and B3LYP-D4 relaxed the whole of the likeliest cluster in which the solute keeps its protons and ligands. Its vibrations are from one-sided differences of DFT's forces, less the potential's estimate of their anharmonic error. A solute X has the chemical potential of X(H₂O)₁₂, less that of (H₂O)₁₂ at a twelfth of the liquid's concentration. One minimum so stands for the liquid's many arrangements. Bound waters may come off as it relaxes, which leaves more than 12 outer ones, and those further ones are subtracted at water's own chemical potential. The solute's conformation isn't searched again among the waters, so it may keep an inner hydrogen bond that they would really open. A free ligand, or an ion with only water's ligands, usually has the mean of two or three independent searches. Any CCSD(T) value with outer waters is ωB97M-V's, plus what CCSD(T) changes in the reaction without them, in which each proton is for this counted as H₃O⁺ less H₂O. There is none if a species has another form among the waters.", "free_energies": "All methods share the terms for nuclear motion: a rigid rotor with B3LYP-D4's unscaled harmonic vibrations, from differences of its forces, with Grimme's free-rotor entropy for modes under about 100 cm⁻¹. Small imaginary wavenumbers, which waters' nearly free turns often give, count as real. The terms include the spin's multiplicity and the symmetry number, which for a complex and its clusters is that of its donors on the nearest ideal polyhedron, halved if it's chiral and its ligand isn't. A linear complex has the whole molecule's, if that is larger. Other forms, conformers and orbital degeneracy aren't counted. Solutes are at 1 mol/L, and water is the pure liquid.", "open_forms": "Where one of the free ligand's lowest forms was closed by a hydrogen bond from an acidic OH, its open conformers were searched too, and the lowest was also given outer waters, unless it lay far higher.", "energies": "Final energies are single points by PySCF, in the def2-TZVPD basis with density fitting, in SMD's continuum of water at 25 °C, with SMD18's radii for Br and I and at least 2 Å for each metal. Elements past Kr have def2's scalar-relativistic core potentials, and there is no other relativity, no spin–orbit coupling and no counterpoise correction. The second continuum is C-PCM, with 1.2 times the van der Waals radii (1.32 Å for H, and at least 2.4 Å for metals) and no surface tensions. The values in a vacuum are on the same structures. There most ions with two or more negative charges don't bind their last electrons, which only the basis holds in.", "water": "With outer waters, a water molecule's chemical potential is the step from (H₂O)₁₂ to (H₂O)₁₃, by the means of about 16 searches of each. Without them, it's that of one molecule in the continuum, at 55.34 mol/L.", "properties": "Charges, spins and Wiberg's bond orders are of ωB97M-V's orbitals in SMD, in intrinsic atomic orbitals that are built on the free atoms' Hartree–Fock orbitals. The frontier levels are that calculation's too, where the lowest empty one is often a diffuse state, and the dipole is about the centre of mass.", "tests": "Of 464 species that were searched again with twice the starts, 13 came out over 14 kJ/mol lower with outer waters, which is 2.5 powers of ten in a constant, and 13 as much higher. The largest fall was 25 kJ/mol. Of 925 searches of outer waters on ions that had several, 1 ended over 25 kJ/mol above their middle one, or the lower of two. Such a stray is left out, but wouldn't be noticed in a complex with a ligand, which nearly always has only one. In 189 reactions with no outer waters, ωB97M-V/def2-QZVPPD was 2.9 kJ/mol from the main method on average (4.2% of their free energies' mean size). In 189 reactions with no outer waters, ωB97M-V by Psi4 was 0.9 kJ/mol from the main method on average (1.3% of their free energies' mean size).", "runs": "The runs below include those on rival forms, whose warnings needn't apply to the forms that are used."}, "results": [{"model": "with 12 outer waters", "equation": "[In(H₂O)₆]³⁺ + C₂H₆O₇P₂²⁻ ⇌ [In(C₂H₆O₇P₂)(H₂O)₄]⁺ + 2 H₂O", "known_error": "Against 553 binding constants that were measured, or follow from measured constants, ωB97M-V's values with 12 outer waters were 2.5 powers of ten off on average (50% of their mean size), with a mean error of +1.8. The other methods' average misses were: PBE0-D3(BJ) 3.3, r²SCAN-D4 2.9, CCSD(T) 2.5 (on 131). Between like-charged cases that differ only in the ion or the ligand, the 2741 changes were off by 67% of their measured mean size, and 92% of the 1754 of a power of ten or more had the right sign. Within one oxidation state, the 2708 changes were off by 67% of their measured mean size, and 92% of the 1736 of a power of ten or more had the right sign. The check of ωB97M-V, whose marks were 2 powers of ten, 50% and 85%, was missed. For the 172 with a ligand that we class, like this one, as binding by two donors, the mean error was +2.3, with a standard deviation of 1.8. For the 22 with this case's charges, the mean error was +1.6, with a standard deviation of 1.7. For the 17 with this ion, the mean error was +0.4, with a standard deviation of 2.4. For the 5 with this ligand, the mean error was +2.5, with a standard deviation of 1.8.", "scatter": "Independent searches of one solute's outer waters scatter by about 6 kJ/mol, which here is a standard deviation of about 1.4 in the value.", "log₁₀ K of binding": {"ωB97M-V": 10.3, "PBE0-D3(BJ)": 11.8, "r²SCAN-D4": 10.5}, "agreement": "The 3 methods agree in sign, and span 1.5, or 15% of ωB97M-V's value. They share the structures and the model of the water, whose errors aren't in that spread."}, {"model": "with no outer waters", "equation": "[In(H₂O)₆]³⁺ + C₂H₆O₇P₂²⁻ ⇌ [In(C₂H₆O₇P₂)(H₂O)₄]⁺ + 2 H₂O", "known_error": "Against 553 binding constants that were measured, or follow from measured constants, ωB97M-V's values with no outer waters were 9.3 powers of ten off on average (185% of their mean size), with a mean error of +9.3. The other methods' average misses were: PBE0-D3(BJ) 10.0, r²SCAN-D4 10.1, LC-ωPBE-D3(BJ) 10.4, CCSD(T) 9.1 (on 188). Between like-charged cases that differ only in the ion or the ligand, the 2741 changes were off by 121% of their measured mean size, and 93% of the 1754 of a power of ten or more had the right sign. Within one oxidation state, the 2708 changes were off by 120% of their measured mean size, and 93% of the 1736 of a power of ten or more had the right sign. The check of ωB97M-V, whose marks were 2 powers of ten, 50% and 85%, was missed. For the 172 with a ligand that we class, like this one, as binding by two donors, the mean error was +9.8, with a standard deviation of 4.6. For the 22 with this case's charges, the mean error was +14.4, with a standard deviation of 6.3. For the 17 with this ion, the mean error was +11.2, with a standard deviation of 5.1. For the 5 with this ligand, the mean error was +17.5, with a standard deviation of 4.3.", "log₁₀ K of binding": {"ωB97M-V": 21.4, "PBE0-D3(BJ)": 22.7, "r²SCAN-D4": 21.9, "LC-ωPBE-D3(BJ)": 22.3}, "agreement": "The 4 methods agree in sign, and span 1.3, or 6% of ωB97M-V's value. They share the structures and the model of the water, whose errors aren't in that spread.", "in_another_continuum": {"ωB97M-V in C-PCM": 36.6}}], "free_energy's_parts_kJ_per_mol": {"ωB97M-V energy in a vacuum": -2447.3, "ωB97M-V SMD solvation": 2325.0, "B3LYP-D4 nuclear motion, with spin and symmetry": 0.2, "total with no outer waters": -122.0, "ωB97M-V change to the model with outer waters": 63.2, "total with 12 outer waters": -58.9}, "species": [{"species": "[In(H₂O)₆]³⁺", "spin": "singlet", "coordination_number": 6, "shape": "octahedral", "bonds_to_the_centre": [{"donor": "H₂O", "B3LYP-D4_lengths_Å": [2.191, 2.192, 2.193, 2.193, 2.197, 2.199], "ωB97M-V_bond_orders": [0.33, 0.33, 0.33, 0.33, 0.33, 0.33]}], "ωB97M-V_charges_e": {"In": 1.79, "H₂O, on average": 0.2}, "most_positive_proton": {"on": "O", "ωB97M-V_charge_e": 0.451, "B3LYP-D4_bond_length_Å": 0.974}, "ωB97M-V_levels_eV": {"highest filled": -13.05, "lowest empty": -0.287}, "ωB97M-V_dipole_D": 6.04, "ωB97M-V_SMD_solvation_energy_kJ_per_mol": -1974.4, "B3LYP-D4_zero_point_energy_kJ_per_mol": 389.9, "symmetry_number": 24, "searched": {"relaxations by the learned potential": 264, "constitutions ranked by DFT": 9, "forms that DFT began to relax": 6}, "other_forms": [{"form": "[In(H₂O)₇]³⁺", "spin": "singlet", "shape": "capped trigonal prismatic", "donors": {"H₂O": 7}, "free_energy_above_it_with_no_outer_waters_kJ_per_mol": {"ωB97M-V": 15.3, "PBE0-D3(BJ)": 21.7, "r²SCAN-D4": 11.4, "LC-ωPBE-D3(BJ)": 23.9}}, {"form": "[In(H₂O)₈]³⁺", "spin": "singlet", "shape": "square antiprismatic", "donors": {"H₂O": 8}, "free_energy_above_it_with_no_outer_waters_kJ_per_mol": {"ωB97M-V": 23.5, "PBE0-D3(BJ)": 35.5, "r²SCAN-D4": 18.6, "LC-ωPBE-D3(BJ)": 40.1}}], "forms_compared_with_outer_waters": {"about": "Each is from its own search, and as DFT left it. Their free energies are by ωB97M-V and the learned potential's vibrations, and are unsure by about 10 kJ/mol. ", "forms": [{"form": "[In(H₂O)₆]³⁺", "spin": "singlet", "shape": "octahedral", "donors": {"H₂O": 6}, "free_energy_kJ_per_mol": 0}, {"form": "[In(H₂O)₈]³⁺", "spin": "singlet", "shape": "dodecahedral", "donors": {"H₂O": 8}}]}, "its_clusters_with_outer_waters": [{"hydrogen_bonds_given_to_the_outer_waters": 12, "hydrogen_bonds_taken_from_them": 3, "ωB97M-V_charge_on_them_e": 0.91, "B3LYP-D4_bonds_to_the_centre_Å": {"H₂O": [2.196, 2.199, 2.2, 2.203, 2.204, 2.215]}, "ωB97M-V_chemical_potential_less_that_with_no_outer_waters_kJ_per_mol": -68.6}, {"hydrogen_bonds_given_to_the_outer_waters": 12, "hydrogen_bonds_taken_from_them": 2, "ωB97M-V_charge_on_them_e": 0.98, "B3LYP-D4_bonds_to_the_centre_Å": {"H₂O": [2.168, 2.185, 2.198, 2.198, 2.219, 2.233]}, "ωB97M-V_chemical_potential_less_that_with_no_outer_waters_kJ_per_mol": -74.7}]}, {"species": "C₂H₆O₇P₂²⁻", "spin": "singlet", "the_ligands'_movable_protons_are_on": {"phosphoryl O": 2, "alcohol O": 1}, "most_positive_proton": {"on": "O", "ωB97M-V_charge_e": 0.421, "B3LYP-D4_bond_length_Å": 0.972}, "ωB97M-V_most_negative_donor's_charge_e": -1.14, "ωB97M-V_levels_eV": {"highest filled": -9.209, "lowest empty": 0.97}, "ωB97M-V_dipole_D": 12.96, "ωB97M-V_SMD_solvation_energy_kJ_per_mol": -886.7, "B3LYP-D4_zero_point_energy_kJ_per_mol": 276.3, "symmetry_number": 1, "searched": {"relaxations by the learned potential": 528, "constitutions ranked by DFT": 3, "forms that DFT began to relax": 5}, "other_forms": [{"form": "C₂H₆O₇P₂²⁻", "spin": "singlet", "the_ligands'_movable_protons_are_on": {"phosphoryl O": 2, "alcohol O": 1}, "conformation": "closed by a hydrogen bond from an acidic OH to another of its oxygens", "free_energy_above_it_with_no_outer_waters_kJ_per_mol": {"ωB97M-V": -16.5, "PBE0-D3(BJ)": -21.4, "r²SCAN-D4": -20.1, "LC-ωPBE-D3(BJ)": -18.7}}], "forms_compared_with_outer_waters": {"about": "Each is from its own search, and as DFT left it. Their free energies are by ωB97M-V and the learned potential's vibrations, and are unsure by about 10 kJ/mol. ", "forms": [{"form": "C₂H₆O₇P₂²⁻", "spin": "singlet", "the_ligands'_movable_protons_are_on": {"phosphoryl O": 2, "alcohol O": 1}, "free_energy_kJ_per_mol": 0}, {"form": "C₂H₆O₇P₂²⁻", "spin": "singlet", "the_ligands'_movable_protons_are_on": {"phosphoryl O": 2, "alcohol O": 1}, "conformation": "closed by a hydrogen bond from an acidic OH to another of its oxygens", "free_energy_kJ_per_mol": 5}]}, "its_clusters_with_outer_waters": [{"hydrogen_bonds_given_to_the_outer_waters": 3, "hydrogen_bonds_taken_from_them": 12, "ωB97M-V_charge_on_them_e": -0.51, "ωB97M-V_chemical_potential_less_that_with_no_outer_waters_kJ_per_mol": -48.8}, {"hydrogen_bonds_given_to_the_outer_waters": 3, "hydrogen_bonds_taken_from_them": 10, "ωB97M-V_charge_on_them_e": -0.44, "ωB97M-V_chemical_potential_less_that_with_no_outer_waters_kJ_per_mol": -50.6}, {"hydrogen_bonds_given_to_the_outer_waters": 2, "hydrogen_bonds_taken_from_them": 11, "ωB97M-V_charge_on_them_e": -0.51, "ωB97M-V_chemical_potential_less_that_with_no_outer_waters_kJ_per_mol": -40.6}]}, {"species": "[In(C₂H₆O₇P₂)(H₂O)₄]⁺", "spin": "singlet", "coordination_number": 6, "shape": "octahedral", "opposite_each_other": ["H₂O and H₂O", "H₂O and phosphoryl O of C₂H₆O₇P₂", "H₂O and phosphoryl O of C₂H₆O₇P₂"], "bonds_to_the_centre": [{"donor": "phosphoryl O of C₂H₆O₇P₂", "B3LYP-D4_lengths_Å": [2.158, 2.163], "ωB97M-V_bond_orders": [0.38, 0.38]}, {"donor": "H₂O", "B3LYP-D4_lengths_Å": [2.206, 2.208, 2.209, 2.211], "ωB97M-V_bond_orders": [0.32, 0.32, 0.32, 0.31]}], "ωB97M-V_charges_e": {"In": 1.65, "C₂H₆O₇P₂": -1.26, "H₂O, on average": 0.15}, "the_ligands'_movable_protons_are_on": {"phosphoryl O": 2, "alcohol O": 1}, "most_positive_proton": {"on": "O", "ωB97M-V_charge_e": 0.448, "B3LYP-D4_bond_length_Å": 0.974}, "ωB97M-V_levels_eV": {"highest filled": -10.047, "lowest empty": 0.059}, "ωB97M-V_dipole_D": 23.86, "ωB97M-V_SMD_solvation_energy_kJ_per_mol": -474.5, "B3LYP-D4_zero_point_energy_kJ_per_mol": 545.2, "symmetry_number": 2, "searched": {"relaxations by the learned potential": 924, "constitutions ranked by DFT": 88, "forms that DFT began to relax": 12}, "B3LYP-D4_harmonic_wavenumbers_cm⁻¹": "44 52 64 75 99 104 112 113 117 120 137 142 160 166 180 202 209 212 223 233 261 274 286 306 318 331 341 343 376 379 384 400 408 419 456 460 496 496 501 512 537 545 621 654 682 689 699 794 852 869 927 971 975 981 989 1007 1035 1077 1116 1124 1143 1166 1332 1388 1434 1448 1581 1583 1585 1588 3050 3100 3102 3137 3158 3703 3714 3716 3717 3730 3768 3770 3788 3788", "B3LYP-D4_atoms_Å": "In 0.000 0.000 0.000; O 3.103 1.404 -0.866; P 1.921 2.200 -1.326; O 2.296 2.913 -2.702; O 0.638 1.378 -1.533; C 1.508 3.615 -0.187; C 2.793 4.235 0.358; O 0.819 4.607 -0.957; P 0.357 3.000 1.130; O 0.654 1.518 1.395; O -1.053 3.276 0.689; O 0.778 3.839 2.413; H 3.332 3.524 0.998; H 2.552 5.132 0.945; H 3.451 4.525 -0.475; O -0.612 -1.557 -1.438; O -1.986 0.953 -0.163; O 2.047 -0.822 0.104; O -0.587 -1.341 1.656; H 1.651 3.583 -2.993; H -0.129 4.386 -0.980; H 0.177 3.758 3.175; H -1.548 -1.520 -1.708; H -0.453 -2.472 -1.145; H -2.666 0.569 0.416; H -1.836 1.895 0.153; H 2.629 -0.092 -0.268; H 2.193 -1.609 -0.448; H -0.631 -0.901 2.524; H -1.444 -1.790 1.539", "forms_compared_with_outer_waters": {"about": "Each is from its own search, and as DFT left it. Their free energies are by ωB97M-V and the learned potential's vibrations, and are unsure by about 10 kJ/mol. ", "forms": [{"form": "[In(C₂H₆O₇P₂)(H₂O)₄]⁺", "spin": "singlet", "shape": "octahedral", "donors": {"phosphoryl O of C₂H₆O₇P₂": 2, "H₂O": 4}, "the_ligands'_movable_protons_are_on": {"phosphoryl O": 2, "alcohol O": 1}, "free_energy_kJ_per_mol": 0}, {"form": "[In(C₂H₆O₇P₂)(H₂O)₅]⁺", "spin": "singlet", "shape": "capped trigonal prismatic", "donors": {"phosphoryl O of C₂H₆O₇P₂": 2, "H₂O": 5}, "the_ligands'_movable_protons_are_on": {"phosphoryl O": 2, "alcohol O": 1}, "free_energy_kJ_per_mol": 30}]}, "its_clusters_with_outer_waters": [{"hydrogen_bonds_given_to_the_outer_waters": 8, "hydrogen_bonds_taken_from_them": 3, "ωB97M-V_charge_on_them_e": 0.63, "B3LYP-D4_bonds_to_the_centre_Å": {"phosphoryl O of C₂H₆O₇P₂": [2.179, 2.184], "H₂O": [2.165, 2.176, 2.187, 2.19]}, "ωB97M-V_chemical_potential_less_that_with_no_outer_waters_kJ_per_mol": -73.2}], "the_first_cluster's_B3LYP-D4_atoms_Å": "In 0.000 0.000 0.000; O 3.056 1.660 -0.959; P 1.799 2.346 -1.411; O 2.060 3.038 -2.804; O 0.588 1.401 -1.561; C 1.305 3.728 -0.258; C 2.556 4.394 0.312; O 0.578 4.710 -1.006; P 0.174 3.086 1.071; O 0.569 1.624 1.345; O -1.236 3.271 0.586; O 0.415 3.934 2.368; H 3.107 3.703 0.962; H 2.268 5.277 0.898; H 3.224 4.713 -0.502; O -0.415 -1.548 -1.456; O -2.015 0.826 -0.233; O 2.081 -0.660 0.130; O -0.522 -1.120 1.792; H 1.243 3.367 -3.311; H -0.357 4.441 -1.037; H 1.222 3.707 2.977; H -1.272 -1.419 -1.962; H -0.367 -2.483 -1.117; H -2.729 0.275 0.201; H -1.996 1.743 0.142; H 2.702 -0.101 -0.385; H 2.323 -1.617 0.142; H 0.267 -1.437 2.313; H -1.132 -1.895 1.651; O 2.582 0.773 2.995; H 3.378 0.904 2.422; H 1.837 1.052 2.412; O 2.240 -3.240 0.815; H 3.019 -3.815 0.830; H 2.138 -2.884 1.731; O 1.718 -1.807 3.093; H 2.136 -0.905 3.129; H 1.651 -2.115 4.009; O 4.619 1.413 1.270; H 5.248 0.716 1.031; H 4.075 1.555 0.457; O -0.119 -3.964 -0.356; H -0.032 -4.758 -0.905; H 0.757 -3.829 0.089; O -3.780 -0.857 0.800; H -4.535 -1.022 0.215; H -3.300 -1.714 0.857; O -0.030 3.755 -4.184; H -0.548 2.918 -4.118; H -0.565 4.424 -3.730; O 2.368 3.385 3.905; H 2.534 2.427 3.738; H 2.068 3.451 4.844; O -0.991 1.180 -3.760; H -0.471 0.723 -4.440; H -0.396 1.213 -2.969; O -2.185 -3.122 1.198; H -1.534 -3.596 0.625; H -2.434 -3.744 1.899; O 1.503 3.691 6.501; H 2.098 3.301 7.160; H 0.648 3.260 6.662; O -2.540 -0.965 -2.917; H -2.122 -0.138 -3.260; H -3.269 -0.664 -2.353"}], "run_times": ["a search by a learned potential (OrbMol-v2, with a cheap continuum), with single points by B3LYP-D4 in C-PCM water in PySCF, 2 runs (3 to 25 atoms): 18 to 179 s each on 8 vCPUs (AMD EPYC).", "relaxation of the likeliest forms by B3LYP-D4 in C-PCM water, in PySCF, 4 runs (17 to 25 atoms): 99 to 591 s each on 8 vCPUs (AMD EPYC, Intel Xeon).", "a search by a learned potential (OrbMol-v2, with a cheap continuum), with single points and forces by B3LYP-D4 in C-PCM water in PySCF (25 atoms): 411 s on 8 vCPUs (AMD EPYC).", "relaxation of the likeliest forms by B3LYP-D4 in C-PCM water, in PySCF (3 atoms): 17 s on 4 vCPUs (AMD EPYC).", "vibrations by B3LYP-D4 in C-PCM water, in PySCF (3 atoms): 5 s on 4 vCPUs (AMD EPYC).", "def2-TZVPD single points in PySCF, in four functionals in SMD water, and in ωB97M-V also in C-PCM and a vacuum, 10 runs (3 to 25 atoms): 11 to 590 s each on 4 vCPUs (AMD EPYC, Intel Xeon).", "vibrations by B3LYP-D4 in C-PCM water, in PySCF, 5 runs (17 to 25 atoms): 238 to 566 s each on 16 vCPUs (AMD EPYC, Intel Xeon).", "a search of outer waters by a learned potential (OrbMol-v2, with a cheap continuum), 12 runs (53 to 69 atoms): 618 to 1,499 s each on 32 vCPUs (AMD EPYC, Intel Xeon).", "relaxation with outer waters by B3LYP-D4 in C-PCM water, in PySCF, 10 runs (53 to 61 atoms): 677 to 1,436 s each on 16 vCPUs (AMD EPYC, Intel Xeon).", "def2-TZVPD single points in PySCF, in three functionals in SMD water, 2 runs (55 atoms): 1,072 to 1,727 s each on 16 vCPUs (AMD EPYC).", "def2-TZVPD single points in PySCF, in three functionals in SMD water, 8 runs (53 to 61 atoms): 619 to 1,000 s each on 32 vCPUs (AMD EPYC, Intel Xeon).", "vibrations with outer waters by B3LYP-D4 in C-PCM water, in PySCF, 15 runs (53 to 66 atoms): 1,533 to 3,414 s each on 32 vCPUs (AMD EPYC, Intel Xeon).", "a search by a learned potential (OrbMol-v2, with a cheap continuum), with single points by B3LYP-D4 in C-PCM water in PySCF, 2 runs (17 to 33 atoms): 123 to 751 s each on 16 vCPUs (AMD EPYC, Intel Xeon).", "a search by a learned potential (OrbMol-v2, with a cheap continuum), with single points and forces by B3LYP-D4 in C-PCM water in PySCF, 3 runs (17 to 36 atoms): 117 to 1,488 s each on 16 vCPUs (AMD EPYC, Intel Xeon).", "relaxation of the likeliest forms by B3LYP-D4 in C-PCM water, in PySCF, 3 runs (33 to 36 atoms): 600 to 2,154 s each on 16 vCPUs (AMD EPYC, Intel Xeon).", "def2-TZVPD single points in PySCF, in four functionals in SMD water, and in ωB97M-V also in C-PCM and a vacuum, 5 runs (30 to 33 atoms): 1,084 to 1,440 s each on 8 vCPUs (AMD EPYC, Intel Xeon).", "vibrations by B3LYP-D4 in C-PCM water, in PySCF (30 atoms): 1,227 s on 32 vCPUs (Intel Xeon).", "a search for forms with more bound waters by a learned potential (OrbMol-v2, with a cheap continuum), with single points by B3LYP-D4 in C-PCM water in PySCF (33 atoms): 93 s on 16 vCPUs (AMD EPYC).", "relaxation with outer waters by B3LYP-D4 in C-PCM water, in PySCF, 2 runs (66 to 69 atoms): 1,279 to 1,303 s each on 32 vCPUs (AMD EPYC, Intel Xeon).", "def2-TZVPD single points in PySCF, in three functionals in SMD water, 2 runs (66 to 69 atoms): 1,193 to 1,736 s each on 60 vCPUs (AMD EPYC, Intel Xeon)."]}